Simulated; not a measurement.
{"formula": "ZnSO4", "space_group": "Pnma", "property": "point defect", "of": {"defect": "In on Zn's site"}, "method": {"name": "HSE06 supercell at one k-point, with the atoms held where r²SCAN left them after a search in PBEsol, and corrected for its size", "program": "VASP 6.6.1, with our DFT code for the band gap and the permittivities, and pydefect 0.10.1 for the correction"}, "notes": ["Only the nearest neighbours are listed, so longer bonds may be left out.", "The remaining notes are on the crystal's structure and ground state.", "The gap in r²SCAN is typically 20 to 30% too narrow, by our tests."], "caution": "Some of these results are doubtful; see the notes after them.", "values": {"host_band_gap_eV": 6.23, "stable_charges": null, "transition_levels": [{"charges": "+1/-1", "above_valence_band_eV": null, "below_conduction_band_eV": null}]}, "structure": {"cell": {"a": 8.615, "b": 6.678, "c": 4.763}, "sites": [["Zn", "4a", 0, 0, 0], ["S", "4c", 0.1785, 0.25, 0.4709], ["O", "4c", 0.1261, 0.25, 0.7676], ["O", "4c", 0.353, 0.25, 0.453], ["O", "8d", 0.125, 0.0663, 0.3331]], "relaxed_in": "r²SCAN", "starting_structure": "a measured one from the Crystallography Open Database"}, "ground_state": {"method": "r²SCAN", "program": "our DFT code", "energy_above_hull_meV_per_atom": 0, "magnetic_order": "none"}, "notes_on_the_results": {"notes": ["By its imaginary polar vibration the perfect crystal would distort at 0 K, and these numbers are for the undistorted form.", "Charges from +1 to −1 were calculated, in a supercell of 96 atoms whose images lie 10.9 Å apart. There, at one mean-value k-point, away from Γ, VASP relaxed eleven defect structures with PBEsol, and then, with r²SCAN, the best at each charge that the defect held. A relaxation stops, often at its first step in the second functional, once it is predicted to gain under 4 meV more in the first or 8 meV in the second, and that gain is counted. One that runs out of steps may have up to 50 meV left. The size correction (after Kumagai and Oba) uses a static permittivity taken as 9 to 59 by axis. In our DFT code's perturbation theory with r²SCAN a polar vibration is imaginary, at 43i cm⁻¹, so the crystal has no static permittivity of its own, and that vibration is taken as real and very soft.", "VASP then ran HSE06 on three of the defect's structures and on the perfect cell, with the atoms held. Those are the states that were stable in r²SCAN or might become so, and the hybrid hasn't tested any other charge. The valence-band top is the perfect cell's highest level, moved by r²SCAN's step from its k-point to the true top, and the gap of 6.2 eV is HSE06's by our DFT code.", "The study in r²SCAN has these doubts. At a charge of −1, but for the move of the conduction-band bottom to HSE06's, electrons are bound hardly more deeply than in the perfect crystal, if at all, and may lie on the host. So that charge isn't counted. Whether a charge more negative than +1 is stable isn't known, since that turns on an energy that this method can't give. The hybrid ran only on its structures, so a level beside a charge of −1 isn't settled here either.", "As the Fermi level rises through the gap, the defect's charge seems to go from +1 to −1. (+1/−1) isn't settled, and came out 4.83 eV above the valence-band top and 1.40 eV below the conduction-band bottom. It takes more than one electron at once (negative U), and there the charge 0 lies 0.25 eV higher.", "Counting from the valence-band top, the study from r²SCAN's energies, in the same gap, has (+1/−1) at 4.84 eV. Not all of that study's levels are settled.", "At a charge of +1, it has 6 O at 2.08 to 2.23 Å, where Zn had 6 O at 1.97 to 2.28 Å. At a charge of −1, it has 6 O at 2.47 to 2.66 Å, where Zn had 6 O at 1.97 to 2.28 Å.", "HSE06 often makes so wide a gap too narrow, by a few tenths of an eV or, in the widest, by over 2 eV, so levels may lie further from one edge or both than is given, and one just inside the true gap may be missed.", "Another form of this crystal is 2 meV per atom lower, so this one may be unstable to a distortion that this supercell can't hold."], "on_the_method": {"known_error": "Twenty donors' levels were 0.13 eV from measured ones on average, but the eight deeper than 0.1 eV were 0.3 off and the worst 1.2."}}, "run_times": {"this_property": ["Our DFT code, r²SCAN single point (24 atoms, 36 k-points): 9 s on 4 vCPUs (Intel Xeon 6975P-C).", "Our DFT code, HSE06 single point (24 atoms, 24 k-points): 26 s on 16 vCPUs (AMD EPYC).", "Our DFT code, r²SCAN single point with band energies (24 atoms, 90 k-points, bands at 4 k-points): 14 s on 4 vCPUs (Intel Xeon).", "Our DFT code, r²SCAN DFPT Γ-point phonons, permittivity and Born charges with their ground state (24 atoms, 36 k-points, further k-points of its own for the field's response): 46 s on 16 vCPUs (AMD EPYC).", "pydefect, finite-size charge corrections, 12 runs: 3 to 4 s each on 4 vCPUs (AMD EPYC), summing to 37 s.", "Its runs, timed or not, include those on the perfect crystal, and the semilocal search for the defect's structures."]}}